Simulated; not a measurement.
{"series": "Ions by the loss of H from MoH₃₋ₙClₙ, in the gas", "what_changes": "the number of H ligands that Cl replaces, n", "about": "These values are gathered from the members' own records, and the series may have further members that aren't given here. A pair of members is compared in the methods that have both. The methods disagree on it if two put it in opposite orders, each by more than any stated margin, and it's otherwise too close to tell if one is within that margin. Signs are counted likewise. A percentage is null where the mean size is within the margin. Agreement between methods doesn't show that they're right.", "quantities": [{"quantity": "the threshold at 0 K of dissociative attachment, with the electron on what is lost, in eV", "methods_and_checks": ["A threshold is the least energy that an electron has to bring for the parts at rest, with no barrier or resonance calculated, and a negative one means that the step gives out energy. Single points in PySCF, in a triple-zeta basis with diffuse functions (quadruple zeta for CCSD(T)), on ωB97X-D3(BJ) structures, with a shared spin–orbit shift and, unless the value is vertical, zero-point energy. A member may never have been made. Each ion has the lowest form that any start reached. Other isomers weren't searched for, and may lie lower. Thresholds of attachment aren't checked against measurements."], "members": [{"member": "e⁻ + MoH3 → MoH2 + H⁻", "ωB97M-V": 1.69, "PBE0-D3(BJ)": 1.75, "r²SCAN-D4": 1.76, "B2GP-PLYP-D3(BJ)": 1.86, "CCSD(T)": 1.69}, {"member": "e⁻ + MoH2Cl → MoHCl + H⁻", "ωB97M-V": 1.7, "PBE0-D3(BJ)": 1.78, "r²SCAN-D4": 1.8, "B2GP-PLYP-D3(BJ)": 1.89, "CCSD(T)": 1.73}, {"member": "e⁻ + MoHCl2 → MoCl2 + H⁻", "ωB97M-V": 1.71, "PBE0-D3(BJ)": 1.8, "r²SCAN-D4": 1.81, "B2GP-PLYP-D3(BJ)": 1.91, "CCSD(T)": 1.74}], "agreement": {"margin": 0.05, "all methods": {"on_each_member's_sign": {"agree": 3, "disagree": 0}, "on_each_pair's_order": {"agree": 0, "disagree": 0, "too_close_to_tell": 3}}, "PBE0-D3(BJ) against ωB97M-V": {"on_each_member's_sign": {"agree": 3, "disagree": 0}, "on_each_pair's_order": {"agree": 0, "disagree": 0, "too_close_to_tell": 3}, "mean_difference": 0.0767, "mean_absolute_difference_as_percent_of_the_mean_size": 4.5, "mean_absolute_difference_in_changes_between_members_as_percent_of_their_mean_size": null}, "r²SCAN-D4 against ωB97M-V": {"on_each_member's_sign": {"agree": 3, "disagree": 0}, "on_each_pair's_order": {"agree": 0, "disagree": 0, "too_close_to_tell": 3}, "mean_difference": 0.09, "mean_absolute_difference_as_percent_of_the_mean_size": 5.3, "mean_absolute_difference_in_changes_between_members_as_percent_of_their_mean_size": null}, "B2GP-PLYP-D3(BJ) against ωB97M-V": {"on_each_member's_sign": {"agree": 3, "disagree": 0}, "on_each_pair's_order": {"agree": 0, "disagree": 0, "too_close_to_tell": 3}, "mean_difference": 0.187, "mean_absolute_difference_as_percent_of_the_mean_size": 11.0, "mean_absolute_difference_in_changes_between_members_as_percent_of_their_mean_size": null}, "CCSD(T) against ωB97M-V": {"on_each_member's_sign": {"agree": 3, "disagree": 0}, "on_each_pair's_order": {"agree": 0, "disagree": 0, "too_close_to_tell": 3}, "mean_difference": 0.02, "mean_absolute_difference_as_percent_of_the_mean_size": 1.2, "mean_absolute_difference_in_changes_between_members_as_percent_of_their_mean_size": null}}}, {"quantity": "the threshold at 0 K of dissociative ionisation, in eV", "methods_and_checks": ["A threshold is the least energy that an electron has to bring for the parts at rest, with no barrier or resonance calculated, and a negative one means that the step gives out energy. Single points in PySCF, in a triple-zeta basis with diffuse functions (quadruple zeta for CCSD(T)), on ωB97X-D3(BJ) structures, with a shared spin–orbit shift and, unless the value is vertical, zero-point energy. A member may never have been made. Each ion has the lowest form that any start reached. Other isomers weren't searched for, and may lie lower. The check that follows covers only the members that are marked as within it. On 16 measured thresholds of dissociative ionisation (of halomethanes, three hydrides and three carbonyls), ωB97M-V is off by a mean of 0.25 eV (2.1%), which passes the limit of 3% that was set beforehand, as do its trends."], "members": [{"member": "e⁻ + MoH3 → MoH2⁺ (rearranged) + H + 2 e⁻", "note": "MoH2⁺ has 1 new H–H contact at a bonding distance (0.77 Å). So this value isn't comparable with an intact ion's.", "ωB97M-V": 9.45, "PBE0-D3(BJ)": 9.45, "r²SCAN-D4": 9.76, "B2GP-PLYP-D3(BJ)": 9.33, "CCSD(T)": 9.43}, {"member": "e⁻ + MoH2Cl → MoHCl⁺ (rearranged) + H + 2 e⁻", "note": "MoHCl⁺ has 1 stretched or broken Mo–H bond (3.12 Å) and 1 new Cl–H contact at a bonding distance (1.29 Å). So this value isn't comparable with an intact ion's.", "ωB97M-V": 10.51, "PBE0-D3(BJ)": 10.47, "r²SCAN-D4": 10.81, "B2GP-PLYP-D3(BJ)": 10.48, "CCSD(T)": 10.54}, {"member": "e⁻ + MoHCl2 → MoCl2⁺ + H + 2 e⁻", "ωB97M-V": 11.16, "PBE0-D3(BJ)": 11.02, "r²SCAN-D4": 11.01, "B2GP-PLYP-D3(BJ)": 10.97, "CCSD(T)": 11.08}], "agreement": {"margin": 0.05, "all methods": {"on_each_member's_sign": {"agree": 3, "disagree": 0}, "on_each_pair's_order": {"agree": 3, "disagree": 0}}, "PBE0-D3(BJ) against ωB97M-V": {"on_each_member's_sign": {"agree": 3, "disagree": 0}, "on_each_pair's_order": {"agree": 3, "disagree": 0}, "mean_difference": -0.06, "mean_absolute_difference_as_percent_of_the_mean_size": 0.6, "mean_absolute_difference_in_changes_between_members_as_percent_of_their_mean_size": 8.2}, "r²SCAN-D4 against ωB97M-V": {"on_each_member's_sign": {"agree": 3, "disagree": 0}, "on_each_pair's_order": {"agree": 3, "disagree": 0}, "mean_difference": 0.153, "mean_absolute_difference_as_percent_of_the_mean_size": 2.4, "mean_absolute_difference_in_changes_between_members_as_percent_of_their_mean_size": 26.9}, "B2GP-PLYP-D3(BJ) against ωB97M-V": {"on_each_member's_sign": {"agree": 3, "disagree": 0}, "on_each_pair's_order": {"agree": 3, "disagree": 0}, "mean_difference": -0.113, "mean_absolute_difference_as_percent_of_the_mean_size": 1.1, "mean_absolute_difference_in_changes_between_members_as_percent_of_their_mean_size": 9.4}, "CCSD(T) against ωB97M-V": {"on_each_member's_sign": {"agree": 3, "disagree": 0}, "on_each_pair's_order": {"agree": 3, "disagree": 0}, "mean_difference": -0.0233, "mean_absolute_difference_as_percent_of_the_mean_size": 0.4, "mean_absolute_difference_in_changes_between_members_as_percent_of_their_mean_size": 6.4}}}, {"quantity": "the threshold at 0 K of dissociative attachment, with the electron on what remains, in eV", "methods_and_checks": ["A threshold is the least energy that an electron has to bring for the parts at rest, with no barrier or resonance calculated, and a negative one means that the step gives out energy. Single points in PySCF, in a triple-zeta basis with diffuse functions (quadruple zeta for CCSD(T)), on ωB97X-D3(BJ) structures, with a shared spin–orbit shift and, unless the value is vertical, zero-point energy. A member may never have been made. Each ion has the lowest form that any start reached. Other isomers weren't searched for, and may lie lower. Thresholds of attachment aren't checked against measurements."], "members": [{"member": "e⁻ + MoH3 → MoH2⁻ + H", "ωB97M-V": 1.44, "PBE0-D3(BJ)": 1.34, "r²SCAN-D4": 1.47, "B2GP-PLYP-D3(BJ)": 1.44, "CCSD(T)": 1.34}, {"member": "e⁻ + MoH2Cl → MoHCl⁻ + H", "ωB97M-V": 0.71, "PBE0-D3(BJ)": 0.59, "r²SCAN-D4": 0.73, "B2GP-PLYP-D3(BJ)": 0.66, "CCSD(T)": 0.58}, {"member": "e⁻ + MoHCl2 → MoCl2⁻ + H", "ωB97M-V": 0.11, "PBE0-D3(BJ)": 0.0, "r²SCAN-D4": 0.15, "B2GP-PLYP-D3(BJ)": 0.05, "CCSD(T)": 0.01}], "agreement": {"margin": 0.05, "all methods": {"on_each_member's_sign": {"agree": 2, "disagree": 0, "too_close_to_tell": 1}, "on_each_pair's_order": {"agree": 3, "disagree": 0}}, "PBE0-D3(BJ) against ωB97M-V": {"on_each_member's_sign": {"agree": 2, "disagree": 0, "too_close_to_tell": 1}, "on_each_pair's_order": {"agree": 3, "disagree": 0}, "mean_difference": -0.11, "mean_absolute_difference_as_percent_of_the_mean_size": 14.6, "mean_absolute_difference_in_changes_between_members_as_percent_of_their_mean_size": 1.5}, "r²SCAN-D4 against ωB97M-V": {"on_each_member's_sign": {"agree": 3, "disagree": 0}, "on_each_pair's_order": {"agree": 3, "disagree": 0}, "mean_difference": 0.03, "mean_absolute_difference_as_percent_of_the_mean_size": 4.0, "mean_absolute_difference_in_changes_between_members_as_percent_of_their_mean_size": 1.5}, "B2GP-PLYP-D3(BJ) against ωB97M-V": {"on_each_member's_sign": {"agree": 2, "disagree": 0, "too_close_to_tell": 1}, "on_each_pair's_order": {"agree": 3, "disagree": 0}, "mean_difference": -0.0367, "mean_absolute_difference_as_percent_of_the_mean_size": 4.9, "mean_absolute_difference_in_changes_between_members_as_percent_of_their_mean_size": 4.5}, "CCSD(T) against ωB97M-V": {"on_each_member's_sign": {"agree": 2, "disagree": 0, "too_close_to_tell": 1}, "on_each_pair's_order": {"agree": 3, "disagree": 0}, "mean_difference": -0.11, "mean_absolute_difference_as_percent_of_the_mean_size": 14.6, "mean_absolute_difference_in_changes_between_members_as_percent_of_their_mean_size": 2.3}}}]}